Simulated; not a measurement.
{"title": "Selective deposition: Hf(NMe₂)₄ [tetrakis(dimethylamido)hafnium] on a layer of the inhibitor Si(nPr)(OMe)₃ [trimethoxy(propyl)silane] on bare C54-TiSi₂(001)", "layer": {"each_molecule_binds_by": "Si(nPr)(OMe)₃ → SiC₅H₁₃O₂* + CH₃O*", "molecules_in_the_full_cell": 2, "molecules_per_nm2": 1.3, "note": "The layer is taken as given here, whether or not it would form and last at a process's temperature."}, "notation": "A star marks what is bound to the surface, and an inhibitor's group is written as its formula in square brackets.", "series": [{"series": "Selective deposition: Hf(NMe₂)₄ [tetrakis(dimethylamido)hafnium] on a layer of Si(nPr)(OMe)₃ [trimethoxy(propyl)silane] on each surface", "what_changes": "the surface"}, {"series": "Selective deposition: each precursor on a layer of Si(nPr)(OMe)₃ [trimethoxy(propyl)silane] on bare C54-TiSi₂(001)", "what_changes": "the precursor"}, {"series": "Selective deposition: Hf(NMe₂)₄ [tetrakis(dimethylamido)hafnium] on a layer of each inhibitor on bare C54-TiSi₂(001)", "what_changes": "the inhibitor"}], "method": {"slab": "The slab was cut from the bulk crystal, with 4 atomic layers. The lowest 2 are held at the bulk's places. Learned potentials proposed the layer's packing. For this record DFT relaxed all but the 48 held atoms of the slab's 148 (Ti₃₂Si₆₆C₁₂H₃₂O₆), in a periodic cell of 12.55 by 12.62 Å at 98° (1.57 nm²) that is 30 Å high. Those atoms and that height are the full layer's.", "dft": "Plane-wave PAW DFT, with a cutoff of 540 eV (around which the plane waves fade out), a 2×2 mesh of k-points shifted from Γ by 0.5 and 0.5 of a step, Gaussian smearing of 0.2 eV and a dipole correction. Each gas is one molecule in a box, at the same cutoff. Structures were converged on r²SCAN+rVV10's own forces, to 0.05 eV/Å, or at worst 0.1, unless a doubt says otherwise, by our optimiser, in which a learned potential only chooses the next point. Each energy is then a single point with a search for lower electronic states, magnetic ones included. The values in optB88-vdW and rev-vdW-DF2 are such single points on r²SCAN+rVV10's structures, and not those methods' own minima or saddles.", "search": "The structures were proposed by the potential PET-MAD (PET-MAD-S 1.6, learned from r²SCAN without spin), with D3(BJ) added. For binding, the whole precursor was dropped on the layer from up to 32 starts, and the lowest were briefly annealed with the layer. A reaction's own start counts as bound too, unless the potential's way in to it has a hump that would hinder it. A lower start behind such a hump is noted, or listed as a reaction if it binds by over 1.8 eV. Each search's energies count from the lowest, in DFT, of a few forms of the layer alone, among them any lower one that it had itself made. These reactions were searched, unless a note says otherwise: the sort that is fastest on the clean face and up to two others, at the roomiest places that the layer leaves, and the likeliest of a few sorts of attack on the inhibitor. For each, the precursor was lowered into the layer from up to 32 starts, held with its bonds half made, and annealed. The lowest structures were climbed to saddles, or scanned along those bonds. Where the top was low, the precursor was also drawn back out by stages, to look for a higher point on its way in. DFT then converged the best path's top and its products, but didn't follow the path between them. A saddle has a negative curvature in DFT along the reacting bonds, and may have soft unstable motions besides. Where none was reached, the top is a structure that springs held, without the springs' energy, which can lie above or below the true saddle. Where the way in has a top too, the values are for the one whose free energy at 500 K is estimated to be higher, and each rate takes whichever is higher by its own method and temperature. A second learned potential also annealed some of the best structures, and its structure is used where DFT found that clearly lower. A lower pose or path, or another reaction altogether, may exist.", "states": "All of these are r²SCAN+rVV10's, unless a key names another method. An atom's number is its place in the cell, and a bonded neighbour is any atom within about 1.3 times the sum of the covalent radii, which at a saddle can be a mere contact. Energies count from the surface before the step, with any arriving gas far away. Bader's charges are left out where their basins were doubtful, and on a slab with covalent bonds between like atoms, where their signs can mislead. Löwdin's are on another scale, and are too positive by the electrons that their orbitals miss, as their mean shows. The dipole is the whole cell's, and is positive where its positive end is on top. The room above a site is the mean distance to the inhibitors' nearest heavy atom from points 1.5, 3 and 4.5 Å above it, each counted up to 6 Å. Positions are those of the precursor and the atoms that hold it, with the vacuum along +z.", "rates": "Rates are by transition-state theory, from each named method's energies on r²SCAN+rVV10's structures, with a value for each temperature. The spread is the range of the methods' logarithms. rev-vdW-DF2 and optB88-vdW are close kin, so their agreement shows little. Gases are ideal, with their translation, rigid rotation, symmetry number and spin. Estimated vibrations come from a rule of ours, which turns a gas's rigid motions into soft vibrations and is fitted to calculated ones, so their prefactors are only typical ones. On 919 calculated states, most of them outside that fit, it misses the free energy's thermal part by 12% on average (about 13-fold in a rate at 280 °C), and by far more with bulky ligands, so it's shifted to match a like calculated state where there is one. For a bulky precursor that is bonded or reacting on an insulator's layer, that shift instead comes from fits of ours to how tightly its structure is held, made on about 4,000 calculated states. With each face left out in turn, they miss those states' thermal part by 5% on average (about threefold in a rate at 250 °C). They're less sure in the most crowded states, and at a top that is no saddle. On a conductor's layer the same fits are used, and are less sure, since they were made on insulators. They're corrected there by half of their mean miss on the clean face, for that precursor or else for others. Every site is taken to cover 0.2 nm², to match the calculated one, to ignore its neighbours and to trap each molecule that strikes it while it's empty. Desorption follows from that by detailed balance. “At once” marks a constant over kT/h, about 10¹³ s⁻¹, where this theory fails and no spread is given. A reaction's rate is how fast an unreacted site is converted for good, if that were its only reaction. A product can fall back until its by-product leaves, or until a further step uses it up, which is assumed to take a second. Only the time that a site spends unreacted is counted, so a rate can exceed that step's. An H atom that splits off an arriving molecule on a metal is assumed not to return. The rate includes the wait for a molecule, so it can't exceed the collisions, and methods that all reach that limit may still differ on the barrier. Tunnelling, other conformers and a weakly bound molecule's free gliding are left out, so the spread isn't the whole error. These are single steps on an ideal face, and not rates of growth."}, "known_errors": ["This method's transition states missed our check against measurements: r²SCAN+rVV10 put 18 of 19, mostly of small molecules on silicon and metals, lower against the gas than experiments do, and was off by 0.38 eV on average (76% of their mean size, or 3.7 decades in a rate at 250 °C), and rev-vdW-DF2 by 0.30 eV (59%). A second check judged r²SCAN+rVV10's mean errors by pass marks that we fixed beforehand. Its measurements are mostly of small molecules, and its desorptions mostly of weakly bound ones, near 200 K. The 55 free-energy barriers to desorption from metals were 22% off, mostly too high, which passes, but is no better than guessing one value for all (rev-vdW-DF2 was 30% off, mostly too low, and misses). Without Au and Ag r²SCAN+rVV10's error is 32%, which would miss. The 31 on bare oxides and graphite were 18% off, which passes (rev-vdW-DF2 was 29% off, and misses). The 20 prefactors of desorption were 1.5 decades off, mostly too high, which only just passes, but is no better than guessing one value for all. The 16 free-energy barriers to a first reaction on metals were 26% off, mostly too low, which misses (rev-vdW-DF2 was 26% off, mostly too low, and misses). The 14 free-energy barriers to a layer's decomposition on metals were 51% off, mostly too high, which misses, and is no better than guessing one value for all (rev-vdW-DF2 was 50% off, and misses). The worst was four times too high, in a perfect layer that left its fragments no free site, and 3 more layers gave no value. The 10 chances that a precursor reacts at a collision were 4.2 decades off, too high in 8, which misses, and is no better than guessing one value for all (rev-vdW-DF2 was 4.0 decades off, too high in 8, and misses). About half of those references are our estimates from the dose that saturates a face, whereas the calculation is for its best site. The 12 chances that H₂ or CH₄ reacts at a collision with a metal were 1.6 decades off, too high in 12, which passes (rev-vdW-DF2 was 1.0 decades off, too high in 10, and passes). The 43 full layers' densities were 27% off, which misses. On metals the outcome was right for 42 of 43 molecules that react on heating, and 18 of 27 that leave whole, which misses. Another 5 of its slowest cases hadn't ended. No rate was checked for a precursor of Mo, Ru or Hf, on a native oxide, or for any precursor on a layer.", "The layer is one packing in a small periodic cell, on an ideal slab, and a missing molecule repeats in every cell. A real layer has a range of gaps, and boundaries and dirt, and can spread aside to make room. A co-reactant can also change it, as by hydrolysing a silane's remaining ligands. So these numbers don't say whether a real film grows. No barrier in a layer has been checked against a measurement.", "Forty cases on layers were searched again, from another seed and with twice the effort. In r²SCAN+rVV10, 76 bound states moved by 0.06 eV on average (5% of the binding), and three were lower by 0.2 to 0.9 eV. 126 reactions' tops moved by 0.15 eV (13% of their mean distance from the gas's level): 12 were lower by 0.2 to 1.3 eV, and 14 higher by 0.2 to 1.0. So the fastest rate at 250 °C moved over a hundredfold on 17 of 75 faces. Both searches share their potentials and their rules for sites, and can miss the same path.", "Outside the rates, energies are electronic ones, extrapolated to no smearing, with no zero-point, thermal or entropy terms and no spin–orbit coupling. They hold for this slab and coverage, and the slab's size wasn't varied for this case.", "These are calculated steps on ideal slabs, and no forecast of whether or where a film grows, even where the methods agree. A rule that we built on such steps called 22 of 50 published cases of selective deposition rightly (44%), where always saying “no selectivity” gets 25.", "The TiSi₂(001) slab isn't in its lowest form. The values here count from the slab as it was prepared, unless they say otherwise. We didn't test whether a state has taken a lower form."], "on_the_full_layer": {"the_layer_alone": {"room_above_the_roomiest_site_Å": 3.2, "loewdin_charges_e": {"mean of all atoms": 0.06}, "work_function_eV": 2.71, "dipole_e_Å": 1.0}, "binding": {"value": {"quantity": "adsorption energy of the whole precursor, which is negative where it binds", "eV": {"r²SCAN+rVV10": -0.79, "optB88-vdW": -1.02, "rev-vdW-DF2": -0.67}, "agreement": "The slab's 3 methods with dispersion agree on the sign, and span 0.35 eV, or 44% of r²SCAN+rVV10's value."}, "held_by": "no bond or hydrogen bond, going by distances", "shortest_distances_Å": {"its H to an inhibitor's O": 2.39}, "height_of_its_Hf_above_the_undisturbed_layer's_highest_heavy_atom_Å": 2.0}, "reactions": [{"sort": "scission of its Hf–NMe₂ bond", "equation": "Hf(NMe₂)₄ → Hf(NMe₂)₃* + NMe₂*"}, {"sort": "scission of one of its C–H bonds", "equation": "Hf(NMe₂)₄ → C₈H₂₃HfN₄* + H*, by C–H scission", "outcome": "DFT converged a saddle. On the way in between the inhibitors, the potential found no hump that lay above both its own top of the reaction and a level 1.1 eV under the gas.", "doubts": ["Some of these results are doubtful; see the notes after them."], "values": [{"quantity": "energy of the saddle, from the layer and the gas apart", "eV": {"r²SCAN+rVV10": 0.11, "optB88-vdW": 0.03, "rev-vdW-DF2": 0.27}, "agreement": "The slab's 3 methods with dispersion agree on the sign, and span 0.24 eV, or 218% of r²SCAN+rVV10's value."}, {"quantity": "barrier, from the bound precursor to the saddle", "eV": {"r²SCAN+rVV10": 0.9, "optB88-vdW": 1.05, "rev-vdW-DF2": 0.95}, "agreement": "The slab's 3 methods with dispersion span 0.15 eV, or 17% of r²SCAN+rVV10's value."}, {"quantity": "that top less the same reaction's on the clean face, each from its own reactants apart, in its own cell and at its own best site, which needn't be the same one", "eV": {"r²SCAN+rVV10": 2.57, "optB88-vdW": 2.33, "rev-vdW-DF2": 2.53}, "agreement": "The slab's 3 methods with dispersion agree on the sign, and span 0.24 eV, or 9% of r²SCAN+rVV10's value."}, {"quantity": "reaction energy with all the products on the surface, from the layer and the gas apart", "eV": {"r²SCAN+rVV10": -0.01, "optB88-vdW": -0.16, "rev-vdW-DF2": 0.14}, "agreement": "The slab's 3 methods with dispersion disagree on the sign, and span 0.30 eV."}], "states": [{"state": "the reaction's top", "energy_eV": 0.11, "lengths_Å": {"C150–H154": 1.75, "H154–Ti77": 1.84, "C150–Si93": 3.5}, "height_of_its_Hf_above_the_undisturbed_layer's_highest_heavy_atom_Å": 1.3, "bonded_neighbours_Å": {"Ti77": "H154 1.84, H153 2.03, C150 2.12, 8 Si at 2.66 to 2.88", "Si93": "H154 1.76, Ti49 2.58, Ti73 2.67, Ti77 2.76, Ti79 2.83, Si69 2.60, Si83 2.71, Si81 2.71, Si87 2.91", "C150": "H155 1.11, H153 1.13, N151 1.36, Ti77 2.12", "H154": "Si93 1.76, Ti77 1.84"}, "loewdin_charges_e": {"Ti77": 0.6, "Si93": -0.15, "C150": -0.25, "H154": 0.0, "mean of all atoms": 0.05}, "work_function_eV": 2.85, "dipole_e_Å": 0.88}, {"state": "the products on the surface", "energy_eV": -0.01, "lengths_Å": {"C150–H154": 2.25, "H154–Ti77": 1.92, "C150–Si93": 3.76}, "height_of_its_Hf_above_the_undisturbed_layer's_highest_heavy_atom_Å": 1.3, "bonded_neighbours_Å": {"Ti77": "H154 1.92, H153 2.01, C150 2.15, 8 Si at 2.66 to 2.90", "Si93": "H154 1.61, Si69 2.56, Si83 2.70, Si87 2.80, Si81 2.83, Ti49 2.56, Ti77 2.73, Ti79 2.74, Ti73 2.76", "C150": "H155 1.09, H153 1.15, N151 1.39, Ti77 2.15", "H154": "Si93 1.61, Ti77 1.92"}, "loewdin_charges_e": {"Ti77": 0.64, "Si93": -0.08, "C150": -0.34, "H154": -0.08, "mean of all atoms": 0.05}, "work_function_eV": 3.04, "dipole_e_Å": 0.71}], "positions_Å": {"the reaction's top": "Ti77 4.90 3.84 12.61; Si93 2.19 4.31 12.51; O140 5.12 6.56 15.89; Hf149 4.51 5.32 17.67; C150 4.86 3.93 14.73; N151 4.41 3.90 16.01; C152 3.87 2.59 16.36; H153 5.31 2.94 14.38; H154 3.45 4.06 13.72; H155 5.53 4.77 14.47; H156 4.63 1.81 16.21; H157 3.01 2.34 15.73; H158 3.57 2.57 17.41; C159 4.28 8.08 19.18; N160 5.10 6.94 18.86; C161 6.44 7.16 19.37; H162 3.24 7.91 18.88; H163 4.27 8.28 20.26; H164 4.62 9.01 18.69; H165 7.08 6.30 19.15; H166 6.44 7.31 20.46; H167 6.91 8.06 18.93; C168 2.19 5.44 19.74; N169 2.59 5.19 18.37; C170 1.53 4.54 17.64; H171 1.30 6.10 19.78; H172 2.99 5.93 20.30; H173 1.92 4.51 20.26; H174 1.83 4.34 16.61; H175 1.23 3.58 18.10; H176 0.62 5.17 17.60; C177 5.73 3.96 20.14; N178 5.72 4.04 18.70; C179 6.69 3.13 18.13; H180 5.03 4.67 20.58; H181 5.45 2.95 20.49; H182 6.72 4.18 20.56; H183 6.66 3.18 17.04; H184 7.71 3.37 18.46; H185 6.49 2.08 18.42"}, "notes_on_the_results": {"doubts": ["Its saddle wasn't followed down to the reactants and the products."]}}, {"sort": "an attack at the O that anchors the inhibitor, with a ligand going to the face's Si", "equation": "[CH₃O]* + Hf(NMe₂)₄ → NMe₂* + [CH₃O]Hf(NMe₂)₃", "outcome": "DFT converged a saddle. On the way in between the inhibitors, the potential found no hump that lay above both its own top of the reaction and a level 1.1 eV under the gas.", "doubts": ["Some of these results are doubtful; see the notes after them."], "values": [{"quantity": "energy of the saddle, from the layer and the gas apart", "eV": {"r²SCAN+rVV10": 0.32, "optB88-vdW": 0.13, "rev-vdW-DF2": 0.53}, "agreement": "The slab's 3 methods with dispersion agree on the sign, and span 0.40 eV, or 125% of r²SCAN+rVV10's value."}, {"quantity": "barrier, from the bound precursor to the saddle", "eV": {"r²SCAN+rVV10": 1.11, "optB88-vdW": 1.15, "rev-vdW-DF2": 1.21}, "agreement": "The slab's 3 methods with dispersion span 0.10 eV, or 9% of r²SCAN+rVV10's value."}, {"quantity": "reaction energy with its last product in the gas, from the layer and the gas apart", "eV": {"r²SCAN+rVV10": 0.03, "optB88-vdW": 0.03, "rev-vdW-DF2": 0.04}, "agreement": "The slab's 3 methods with dispersion agree on the sign, and span 0.01 eV."}], "states": [{"state": "the reaction's top", "energy_eV": 0.32, "lengths_Å": {"Hf149–O119": 3.03, "Hf149–N151": 2.07, "N151–Si94": 3.21}, "height_of_its_Hf_above_the_undisturbed_layer's_highest_heavy_atom_Å": 0.6, "bonded_neighbours_Å": {"Si94": "Si70 2.45, Si81 2.62, Si85 2.78, Si82 2.85, Ti50 2.53, Ti77 2.63, Ti74 2.70, Ti78 2.83", "O119": "C118 1.40, Ti74 1.91", "Hf149": "N160 2.02, N169 2.05, N178 2.06, N151 2.07", "N151": "C152 1.44, C150 1.44, Hf149 2.07"}, "loewdin_charges_e": {"Si94": -0.12, "O119": -0.55, "Hf149": 1.33, "N151": -0.42, "mean of all atoms": 0.05}, "work_function_eV": 2.82, "dipole_e_Å": 0.9}, {"state": "the surface without what leaves", "energy_eV": 0.03, "lengths_Å": {"N151–Si94": 3.5}, "bonded_neighbours_Å": {"Si94": "Si70 2.46, Si85 2.70, Si81 2.77, Si82 2.80, Ti50 2.53, Ti77 2.67, Ti74 2.73, Ti78 2.83", "N151": "C152 1.45, C150 1.45, Ti74 1.97"}, "loewdin_charges_e": {"Si94": -0.19, "N151": -0.4, "mean of all atoms": 0.06}, "work_function_eV": 2.71, "dipole_e_Å": 1.0}], "notes_on_the_results": {"doubts": ["Its saddle wasn't followed down to the reactants and the products.", "The surface without what leaves was built afresh from the undisturbed layer, which gave a lower form than the search's own. No path to that form was searched.", "In DFT its products didn't keep the equation's bonds while they lay together on the surface, so only their energy apart is given."]}}], "rates": {"celsius": [150, 250, 350], "gas_pressure_Pa": 10, "log10_collisions_with_a_site_per_second": [4.1, 4.1, 4.0], "the_whole_molecule": {"vibrations": "estimated", "entropy_of_adsorption_J_per_mol_K_at_250_C_and_1_bar": -215, "desorption": {"log10_prefactor_per_second_at_250_C": 19.1, "arrhenius_activation_energy_eV_at_250_C": {"r²SCAN+rVV10": 0.67, "optB88-vdW": 0.91}, "log10_rate_constant_per_second": {"r²SCAN+rVV10": [11.0, 12.6, "at once"], "rev-vdW-DF2": [12.4, "at once", "at once"], "optB88-vdW": [8.3, 10.3, 11.7], "spread": [4.1, null, null]}}, "log10_share_of_sites_taken_if_it_did_not_react": {"r²SCAN+rVV10": [-6.9, -8.5, -9.6], "rev-vdW-DF2": [-8.3, -9.6, -10.5], "optB88-vdW": [-4.1, -6.3, -7.7], "spread": [4.2, 3.3, 2.8]}}, "reactions": [{"equation": "Hf(NMe₂)₄ → Hf(NMe₂)₃* + NMe₂*"}, {"equation": "Hf(NMe₂)₄ → C₈H₂₃HfN₄* + H*, by C–H scission", "note": "By r²SCAN+rVV10 at 150 °C its H could return within a second, so its rate holds only if that H is carried off.", "vibrations": "estimated", "over_its_transition_state_from_the_bound_molecule": {"log10_prefactor_per_second_at_250_C": 10.5, "arrhenius_activation_energy_eV_at_250_C": {"r²SCAN+rVV10": 0.75, "rev-vdW-DF2": 0.8, "optB88-vdW": 0.9}, "log10_rate_constant_per_second": {"r²SCAN+rVV10": [1.5, 3.2, 4.4], "rev-vdW-DF2": [0.9, 2.7, 4.0], "optB88-vdW": [-0.3, 1.8, 3.2], "spread": [1.8, 1.4, 1.2]}}, "log10_reverse_rate_constant_per_second": {"r²SCAN+rVV10": [12.2, 12.3, 12.5], "rev-vdW-DF2": [12.0, 12.2, 12.3], "optB88-vdW": [11.4, 11.7, 11.9], "spread": [0.8, 0.6, 0.6]}, "log10_chance_that_a_colliding_molecule_reacts_before_it_leaves": {"r²SCAN+rVV10": [-9.6, -9.5, -9.3], "rev-vdW-DF2": [-11.5, -11.0, -10.6], "optB88-vdW": [-8.5, -8.6, -8.6], "spread": [3.0, 2.4, 2.0]}, "log10_rate_per_site_per_second_if_it_were_the_only_reaction": {"r²SCAN+rVV10": [-5.5, -5.4, -5.3], "rev-vdW-DF2": [-7.4, -6.9, -6.6], "optB88-vdW": [-4.4, -4.5, -4.5], "spread": [3.0, 2.4, 2.1]}}, {"equation": "[CH₃O]* + Hf(NMe₂)₄ → NMe₂* + [CH₃O]Hf(NMe₂)₃, where the inhibitor's group is in square brackets", "vibrations": "estimated", "over_its_transition_state_from_the_bound_molecule": {"log10_prefactor_per_second_at_250_C": 10.1, "log10_rate_constant_per_second": {"r²SCAN+rVV10": [-2.4, -0.1, 1.6], "rev-vdW-DF2": [-3.6, -1.0, 0.8], "optB88-vdW": [-2.9, -0.5, 1.2], "spread": [1.2, 0.9, 0.8]}}, "log10_rate_per_site_per_second_if_it_were_the_only_reaction": {"r²SCAN+rVV10": [-9.4, -8.6, -8.0], "rev-vdW-DF2": [-11.9, -10.6, -9.7], "optB88-vdW": [-7.1, -6.7, -6.5], "spread": [4.8, 3.9, 3.2]}}]}}, "on_the_layer_with_one_molecule_missing": {"the_layer_alone": {"room_above_the_roomiest_site_Å": 5.7, "work_function_eV": 2.89, "dipole_e_Å": 0.86}, "binding": {"value": {"quantity": "adsorption energy of the whole precursor, which is negative where it binds", "eV": {"r²SCAN+rVV10": -3.47, "optB88-vdW": -3.44, "rev-vdW-DF2": -3.2}, "agreement": "The slab's 3 methods with dispersion agree on the sign, and span 0.27 eV, or 8% of r²SCAN+rVV10's value."}, "held_by": "bonding of its N to the face's Ti and bonding of its Hf to the face's Si", "shortest_distances_Å": {"its Hf to the face's Si": 2.76, "its N to the face's Ti": 2.12}, "height_of_its_Hf_above_the_undisturbed_layer's_highest_heavy_atom_Å": -1.3, "bader_charge_of_the_bound_molecule_e": -0.36}, "reactions": [{"sort": "scission of its Hf–NMe₂ bond", "equation": "Hf(NMe₂)₄ → Hf(NMe₂)₃* + NMe₂*", "outcome": "DFT converged a saddle, which in the learned potential leads from the whole precursor to the products. On the way in between the inhibitors, the potential found no hump that lay above both its own top of the reaction and a level 1.1 eV under the gas.", "values": [{"quantity": "energy of the saddle, from the layer and the gas apart", "eV": {"r²SCAN+rVV10": -2.76, "optB88-vdW": -2.79, "rev-vdW-DF2": -2.56}, "agreement": "The slab's 3 methods with dispersion agree on the sign, and span 0.23 eV, or 8% of r²SCAN+rVV10's value."}, {"quantity": "barrier, from the bound precursor to the saddle", "eV": {"r²SCAN+rVV10": 0.7, "optB88-vdW": 0.65, "rev-vdW-DF2": 0.64}, "agreement": "The slab's 3 methods with dispersion span 0.06 eV, or 9% of r²SCAN+rVV10's value."}, {"quantity": "that top less the same reaction's on the clean face, each from its own reactants apart, in its own cell and at its own best site, which needn't be the same one", "eV": {"r²SCAN+rVV10": 0.05, "optB88-vdW": -0.09, "rev-vdW-DF2": 0.05}, "agreement": "The slab's 3 methods with dispersion disagree on the sign, and span 0.14 eV, about a value near zero."}, {"quantity": "reaction energy with all the products on the surface, from the layer and the gas apart", "eV": {"r²SCAN+rVV10": -3.14, "optB88-vdW": -3.16, "rev-vdW-DF2": -2.92}, "agreement": "The slab's 3 methods with dispersion agree on the sign, and span 0.24 eV, or 8% of r²SCAN+rVV10's value."}], "states": [{"state": "the reaction's top", "energy_eV": -2.76, "lengths_Å": {"Hf123–N125": 3.05, "Hf123–Si87": 2.59, "N125–Si87": 3.47}, "height_of_its_Hf_above_the_undisturbed_layer's_highest_heavy_atom_Å": -1.4, "bonded_neighbours_Å": {"Si87": "Si61 2.43, Si91 2.74, Si92 2.79, Si93 2.85, Ti55 2.46, Ti76 2.68, Ti79 2.70, Ti77 2.80, Hf123 2.59", "Hf123": "N152 2.07, N134 2.21, N143 2.22, Si87 2.59, Si93 3.07, C153 2.79", "N125": "C124 1.46, C126 1.47, Ti76 2.09"}, "bader_charges_e": {"Si87": -0.9, "Hf123": 2.13, "N125": -1.21}, "work_function_eV": 2.62, "dipole_e_Å": 1.08}, {"state": "the products on the surface", "energy_eV": -3.14, "lengths_Å": {"Hf123–N125": 4.35, "Hf123–Si87": 2.59, "N125–Si87": 3.71}, "height_of_its_Hf_above_the_undisturbed_layer's_highest_heavy_atom_Å": -1.5, "bonded_neighbours_Å": {"Si87": "Ti55 2.56, Ti76 2.72, Ti79 2.79, Ti77 2.87, Si61 2.58, Si91 2.67, Si92 2.72, Hf123 2.59", "Hf123": "N152 2.08, N134 2.23, N143 2.25, Si87 2.59, Si93 2.71, C135 2.86", "N125": "C124 1.45, C126 1.45, Ti76 1.98"}, "bader_charges_e": {"Si87": -0.85, "Hf123": 1.98, "N125": -1.19}, "work_function_eV": 2.71, "dipole_e_Å": 1.01}]}], "not_searched": ["No further reaction was searched, since in the learned potential the precursor reacts freely with the face itself."], "note_on_the_rates": "The bound precursor hardly leaves at these temperatures, so its metal is taken up however slowly it then reacts.", "rates": {"celsius": [150, 250, 350], "gas_pressure_Pa": 10, "log10_collisions_with_a_site_per_second": [4.1, 4.1, 4.0], "the_whole_molecule": {"vibrations": "estimated", "entropy_of_adsorption_J_per_mol_K_at_250_C_and_1_bar": -315, "desorption": {"log10_prefactor_per_second_at_250_C": 24.3, "arrhenius_activation_energy_eV_at_250_C": {"r²SCAN+rVV10": 3.38, "rev-vdW-DF2": 3.11, "optB88-vdW": 3.35}, "log10_rate_constant_per_second": {"r²SCAN+rVV10": [-16.0, -8.2, -3.0], "rev-vdW-DF2": [-12.8, -5.7, -0.9], "optB88-vdW": [-15.7, -8.0, -2.8], "spread": [3.2, 2.5, 2.1]}}, "log10_share_of_sites_taken_if_it_did_not_react": {"r²SCAN+rVV10": [0.0, 0.0, 0.0], "rev-vdW-DF2": [0.0, 0.0, 0.0], "optB88-vdW": [0.0, 0.0, 0.0], "spread": [0.0, 0.0, 0.0]}}, "reactions": [{"equation": "Hf(NMe₂)₄ → Hf(NMe₂)₃* + NMe₂*", "note": "By r²SCAN+rVV10 at 150 °C its product mostly falls back, so its rate rests on the assumed further step, and would be higher if that is quicker, as when its parts move apart on the metal or one of them desorbs.", "vibrations": "estimated", "over_its_transition_state_from_the_bound_molecule": {"log10_prefactor_per_second_at_250_C": 13.2, "arrhenius_activation_energy_eV_at_250_C": {"r²SCAN+rVV10": 0.75, "rev-vdW-DF2": 0.69, "optB88-vdW": 0.7}, "log10_rate_constant_per_second": {"r²SCAN+rVV10": [4.2, 5.9, 7.1], "rev-vdW-DF2": [5.0, 6.6, 7.6], "optB88-vdW": [4.9, 6.4, 7.5], "spread": [0.8, 0.7, 0.5]}}, "log10_reverse_rate_constant_per_second": {"r²SCAN+rVV10": [7.0, 8.0, 8.7], "rev-vdW-DF2": [7.2, 8.1, 8.8], "optB88-vdW": [7.1, 8.0, 8.7], "spread": [0.2, 0.1, 0.1]}, "log10_rate_of_first_reaching_its_product_per_site_per_second": {"r²SCAN+rVV10": [3.9, 4.1, 4.0], "rev-vdW-DF2": [4.1, 4.1, 4.0], "optB88-vdW": [4.1, 4.1, 4.0], "spread": [0.2, 0.0, 0.0]}, "log10_rate_per_site_per_second": {"r²SCAN+rVV10": [-2.8, -2.0, -1.6], "rev-vdW-DF2": [-2.2, -1.5, -1.1], "optB88-vdW": [-2.2, -1.6, -1.2], "spread": [0.6, 0.5, 0.5]}}]}}, "notes_on_the_results": {"doubts": ["This four-layer slab takes a slight (2×1) distortion, which is calculated and not a measured one."]}, "run_times": ["annealing of the layer with the learned potential PET-MAD and D3(BJ), 2 runs (122 to 148 atoms): 403 to 421 s each on 16 vCPUs (AMD EPYC).", "search for the precursor's poses on the layer with the learned potential PET-MAD and D3(BJ), 2 runs (159 to 185 atoms): 1,154 to 1,201 s each on 16 vCPUs (AMD EPYC).", "search for the precursor's reaction in the layer with the learned potential PET-MAD and D3(BJ), 4 runs (159 to 185 atoms): 1,904 to 4,907 s each on 16 vCPUs (AMD EPYC, Intel Xeon).", "r²SCAN+rVV10 relaxation of a molecule in the DFT code, with the learned potential PET-MAD choosing the steps, 2 runs (33 to 37 atoms): 101 to 105 s each on 16 vCPUs (AMD EPYC, Intel Xeon).", "r²SCAN+rVV10 single point of a molecule in the DFT code, with a search for lower electronic states, 2 runs (33 to 37 atoms): 54 to 86 s each on 16 vCPUs (AMD EPYC, Intel Xeon).", "r²SCAN+rVV10 relaxation, with the learned potential PET-MAD choosing the steps, 19 runs (122 to 185 atoms): 62 to 1,612 s each on 16 vCPUs (AMD EPYC, Intel Xeon).", "anneals by molecular dynamics, and relaxations with a learned potential, and not DFT, 8 runs (159 to 185 atoms): 132 to 221 s each on one shared H100.", "r²SCAN+rVV10 single point, with a search for lower electronic states, 15 runs (122 to 185 atoms): 698 to 3,233 s each on 16 vCPUs (AMD EPYC, Intel Xeon).", "r²SCAN+rVV10 held relaxation, with the learned potential PET-MAD choosing the steps, 2 runs (185 atoms): 435 to 1,037 s each on 16 vCPUs (AMD EPYC, Intel Xeon).", "r²SCAN+rVV10 search for a saddle in the DFT code, with the learned potential PET-MAD choosing the steps, 6 runs (159 to 185 atoms): 172 to 1,484 s each on 16 vCPUs (AMD EPYC, Intel Xeon).", "rev-vdW-DF2 single point, with a search for lower electronic states, 14 runs (122 to 185 atoms): 304 to 1,507 s each on 16 vCPUs (AMD EPYC, Intel Xeon).", "optB88-vdW single point, with a search for lower electronic states, 14 runs (122 to 185 atoms): 304 to 1,580 s each on 16 vCPUs (AMD EPYC, Intel Xeon).", "rev-vdW-DF2 single point of a molecule in the DFT code, with a search for lower electronic states, 2 runs (33 to 37 atoms): 31 to 94 s each on 16 vCPUs (AMD EPYC, Intel Xeon).", "optB88-vdW single point of a molecule in the DFT code, with a search for lower electronic states, 2 runs (33 to 37 atoms): 23 to 37 s each on 16 vCPUs (AMD EPYC)."]}